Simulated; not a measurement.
{"formula": "Ce3ZrO7", "space_group": "Cmcm", "property": "magnetic ground state among collinear orders", "method": {"name": "r²SCAN+U (U = 1 eV on Ce)", "program": "dft", "known_error": "On oxides and halides of Ce and uranium we have tested it on only two measured magnets, which are too few to give its error."}, "notes": ["The moments are spins alone, and a site's is that within a sphere whose radius is about 0.4 of its atom's shortest bond.", "A label such as Ce1 counts that element's sites, in the structure's order.", "The polarisation is averaged over about 0.1 eV.", "The electrons with a U may settle in several states, and this is the lowest that a search found in this cell. The moment on Ce is the spin alone, without the orbital moment, which opposes the spin and is usually larger."], "caution": "Some of these results are doubtful; see the notes after them.", "values": {"magnetic_order": "ferromagnetic", "kind_of_order_is_decided_in_this_method": false, "net_moment_μB_per_formula_unit": 2.0, "magnetisation_T": 0.14, "site_moments_μB": {"Ce1": 0.85, "Ce2": 0.53}, "spin_polarisation_at_fermi_level_percent": 100, "whole_band_gap_of_the_insulating_spin_eV": 3.97, "list_of_orders": [{"order": "parallel spins", "energy_meV_per_magnetic_atom": 0}, {"order": "spins opposed in none of the Ce2–Ce2 pairs at 3.61 Å, all of the Ce1–Ce2 pairs at 3.80 Å, none of the Ce2–Ce2 pairs at 3.88 Å and none at 5.44 Å", "energy_meV_per_magnetic_atom": 1.7}, {"order": "spins opposed in none of the Ce2–Ce2 pairs at 3.61 Å, none of the Ce1–Ce2 pairs at 3.80 Å, all of the Ce2–Ce2 pairs at 3.88 Å and all at 5.44 Å", "energy_meV_per_magnetic_atom": 2.4}, {"order": "spins opposed in all of the Ce2–Ce2 pairs at 3.61 Å, half of the Ce1–Ce2 pairs at 3.80 Å, none of the Ce2–Ce2 pairs at 3.88 Å and all at 5.44 Å", "energy_meV_per_magnetic_atom": 3.5}]}, "structure": {"cell": {"a": 7.705, "b": 10.873, "c": 7.713}, "sites": [["Ce", "4a", 0, 0, 0], ["Ce", "8g", 0.234, 0.2646, 0.25], ["Zr", "4b", 0, 0.5, 0], ["O", "4c", 0, 0.1382, 0.25], ["O", "4c", 0, 0.4238, 0.25], ["O", "4c", 0, 0.8687, 0.25], ["O", "16h", 0.2064, 0.3745, 0.531]], "relaxed_in": "r²SCAN+U (U = 1 eV on Ce)", "starting_structure": "a calculated one from the Alexandria database"}, "ground_state": {"method": "r²SCAN+U", "program": "dft", "energy_above_hull_meV_per_atom": 6}, "notes_on_the_results": {"notes": ["By their coarse meshes of k-points, the list's energies can be several meV off.", "The magnetic order is undecided, since the lowest states are too close to rank with confidence. One of them has a net moment of 0.2 μB per formula unit, and the values are for another.", "This is the lowest state found from 14 collinear starts. The list's distances and energies, per Ce, are from rougher runs with fewer k-points, on the structure relaxed from parallel spins. With the full k-points, and relaxed only where that promised a gain, the best other state lies 1.7 meV per Ce higher. The list leaves out further states, from +2.7 up.", "The ground state's Fermi level lies less than 0.1 eV below a gap of about 1.1 eV, with 2 holes between them for every 22 atoms. It is a half-metal, with its gap in the minority spin.", "The crystal comes out as a metal with its U, which suits insulators: a U favours moments, and an order of charges or orbitals that would open a gap can be missed."]}}